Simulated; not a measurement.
{"formula": "La3FeO6", "space_group": "Cmc2_1", "property": "dielectric response", "method": {"name": "r²SCAN+U (U = 2.5 eV on Fe) finite displacements for the vibrations and the Born charges, by forces and Berry phases, and HSE06 perturbation theory for the electronic permittivity, at 0 K, in its magnetic order", "program": "dft", "known_error": "In our tests of this method on magnetic insulators in which HSE06 gave a value, most of them with a U, the electronic permittivity was typically 5% from the measured one (12 crystals, whose mean errors reached 10%), and the static one typically 7% (15, many measured at room temperature, whose mean errors reached 21%)."}, "notes": ["Perturbation theory here doesn't take r²SCAN with spin, so the electronic permittivity is HSE06's, on the same structure.", "The indices and the reflectance, at normal incidence, hold well below the gap and above the vibrations, and the polarisability is by Clausius and Mossotti's relation. A single permittivity is a mean over directions, and the single index and the reflectance follow from the mean electronic permittivity. The principal indices are listed lowest first, and the birefringence is their spread.", "Tensors have x along a and y in the plane of a and b, and a Born tensor is that of the atom at its site's listed position, with a row for each direction of the field. An element's sites are numbered in the structure's order.", "The listed frequencies are harmonic, at Γ and transverse, with each degenerate set given once. Stability away from Γ wasn't calculated.", "The static permittivity is for a cell that keeps its shape, so it leaves out any part from a piezoelectric strain.", "The remaining notes are on the crystal's structure and ground state.", "In our tests on oxides, the gap in r²SCAN with a U missed measured ones by 0.5 eV on average, and was about as often too wide as too narrow.", "r²SCAN+U can choose the wrong magnetic order, or give one to a crystal that really has none."], "structure": {"cell": {"a": 9.403, "b": 11.831, "c": 5.713}, "sites": [["La", "4a", 0, 0.1053, 0], ["La", "8b", 0.1937, 0.393, 0.0375], ["Fe", "4a", 0, 0.3083, 0.573], ["O", "4a", 0, 0.2855, 0.2449], ["O", "4a", 0, 0.455, 0.7059], ["O", "8b", 0.1521, 0.2397, 0.7397], ["O", "8b", 0.1594, 0.0116, 0.2713]], "relaxed_in": "r²SCAN+U (U = 2.5 eV on Fe)", "starting_structure": "a calculated one from the Materials Project"}, "values": {"static_permittivity": 17.2, "electronic_permittivity": 3.95, "ionic_permittivity": 13.3, "refractive_index": 1.99, "principal_refractive_indices": [1.974, 1.982, 2.01], "birefringence": 0.036, "reflectance_below_the_gap": 0.109, "electronic_polarisability_Å3_per_formula_unit": 18.8, "static_permittivity_tensor": [[18.0, 0, 0], [0, 16.9, 0], [0, 0, 16.8]], "electronic_permittivity_tensor": [[3.9, 0, 0], [0, 3.93, 0], [0, 0, 4.04]], "born_charges_e": [{"site": "La1", "mean": 4.02, "tensor": [[3.77, 0, 0], [0, 4.13, -0.23], [0, -0.11, 4.18]]}, {"site": "La2", "mean": 4.16, "tensor": [[4.3, 0.44, 0.32], [0.31, 4.07, -0.05], [0.11, -0.07, 4.11]]}, {"site": "Fe", "mean": 2.61, "tensor": [[2.27, 0, 0], [0, 2.46, -0.02], [0, 0.08, 3.09]]}, {"site": "O1", "mean": -2.52, "tensor": [[-2.08, 0, 0], [0, -2.19, -0.1], [0, -0.1, -3.28]]}, {"site": "O2", "mean": -2.3, "tensor": [[-2.13, 0, 0], [0, -2.77, -0.03], [0, -0.01, -1.99]]}, {"site": "O3", "mean": -2.38, "tensor": [[-2.44, 0.46, -0.1], [0.52, -2.5, -0.18], [-0.02, -0.19, -2.22]]}, {"site": "O4", "mean": -2.69, "tensor": [[-2.78, -0.1, -0.16], [-0.08, -2.39, -0.17], [-0.14, -0.18, -2.89]]}], "infrared_active_frequencies_cm-1": [95, 103, 105, 111, 122, 125, 129, 149, 155, 157, 171, 175, 184, 192, 212, 216, 229, 229, 265, 270, 273, 276, 281, 287, 291, 296, 297, 298, 338, 340, 355, 355, 381, 453, 476, 491, 500, 522, 523, 531, 554, 574, 618, 638], "permittivity_that_each_adds": [0.09, 0.01, 0.28, 0.02, 0.01, 0.01, 0.02, 2.11, 1.41, 0.24, 1.46, 0.0, 0.11, 0.17, 0.33, 0.09, 0.0, 0.0, 0.64, 0.67, 0.05, 0.57, 1.26, 0.03, 0.44, 0.55, 1.1, 0.22, 0.18, 0.13, 0.27, 0.0, 0.09, 0.0, 0.04, 0.01, 0.0, 0.21, 0.15, 0.22, 0.1, 0.01, 0.0, 0.0], "other_optical_frequencies_cm-1": [67, 110, 129, 140, 159, 197, 240, 289, 300, 327, 353, 477, 563], "highest_polar_longitudinal_frequency_cm-1": 644}, "ground_state": {"method": "r²SCAN+U", "program": "dft", "energy_above_hull_meV_per_atom": 10, "magnetic_order": "ferromagnetic"}, "notes_on_the_results": {"notes": ["Of the 13.3 that the ions add to the mean permittivity, 2.11 comes from the vibration at 149 cm⁻¹ (kinetic energy 35% Fe, 34% La and 32% O), 1.46 from that at 171 cm⁻¹ (39% La, 37% Fe and 25% O) and 1.41 from that at 155 cm⁻¹ (71% O, 15% La and 14% Fe). The lowest vibration that adds 0.1 or more is at 105 cm⁻¹ (94% La), and adds 0.28. The polar vibrations' mean frequency, weighted by what each adds and taken over inverse squares, is 198 cm⁻¹.", "The lowest optical vibration's kinetic energy is 85% La, and the highest one's 96% O.", "For comparison, the crystal was relaxed again and calculated wholly in PBEsol, with a U of 3.5 eV on Fe. Its volume there is 2.5% smaller. That gives a mean electronic permittivity of 4.74 and a static one of 18.1, with the lowest vibration at 67 cm⁻¹. That relaxation, and any run in PBEsol with phonons or Berry phases, count in this record's times, but not in its values."]}, "run_times": {"this_property": ["r²SCAN+U finite-difference Γ-point phonons with their ground state (20 atoms, 32 k-points, spin-polarised): 9.1 min on 16 vCPUs (AMD EPYC).", "r²SCAN+U single point with Berry-phase polarisation, 9 runs (20 atoms, 36 k-points, spin-polarised): 2.2 to 3.3 min each on 4 vCPUs, summing to 22 min.", "r²SCAN+U single point with Berry-phase polarisation, 26 runs (20 atoms, 36 k-points, spin-polarised): 47 to 89 s each on 16 vCPUs (AMD EPYC), summing to 30 min.", "HSE06 single point (20 atoms, 8 k-points, spin-polarised): 46 s on 16 vCPUs (AMD EPYC).", "HSE06 DFPT permittivity and Born charges with their ground state (20 atoms, 8 k-points, spin-polarised): 13 min on 16 vCPUs (AMD EPYC).", "PBEsol+U single point, 2 runs (20 atoms, spin-polarised): 24 s (32 k-points) and 59 s (120 k-points) on 4 vCPUs (AMD EPYC).", "PBEsol+U relaxation (20 atoms, 32 k-points, spin-polarised, 6 steps): 13 s on 16 vCPUs (AMD EPYC).", "PBEsol+U single point with band energies, 3 runs (20 atoms, 120 k-points, spin-polarised): from 18 s (bands at 6 k-points) to 38 s (bands at 58 k-points) on 16 vCPUs (AMD EPYC), summing to 88 s.", "PBEsol+U DFPT Γ-point phonons, permittivity and Born charges with their ground state (20 atoms, 32 k-points, 128-point k-mesh for the field's response in a reduced basis, spin-polarised): 14 min on 16 vCPUs (AMD EPYC).", "Together these used 20 vCPU-hours."]}}